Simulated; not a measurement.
{"formula": "Sc2Co3Pt", "space_group": "P6_3/mmc", "property": "Bader charges", "method": {"name": "r²SCAN, with Bader's analysis of the density", "program": "our DFT code", "known_error": "In our tests on over 100 crystals, our DFT code's and VASP's mean charges of an element differed by 0.01 e in the median, and by about 0.3 e at most, in perchlorates, where our DFT code's match a calculation with all the electrons."}, "notes": ["A Bader charge is not an oxidation state: in a salt it's usually smaller, and in an alloy it also counts how the atoms share the space.", "Our own script averages the atoms' charges, and gives any maximum of the density on a bond between two like atoms of a non-metal or metalloid to those atoms.", "Electrons between the atoms, as in an electride, count as an atom's unless the density has a maximum there.", "The values leave out spin–orbit coupling.", "The remaining notes are on the crystal's structure and ground state.", "r²SCAN puts the magnetic metals Cr, Fe and Co too low in energy beside many of their compounds, so one that has been made can seem unstable, most of all where that element is among its competing phases.", "r²SCAN can give a metal moments that are too large, or that the real one lacks, and can choose the wrong order."], "structure": {"cell": {"a": 4.816, "c": 8.771}, "sites": [["Sc", "4f", "1/3", "2/3", 0.0767], ["Co", "6h", 0.8299, 0.6598, 0.25], ["Pt", "2a", 0, 0, 0]], "relaxed_in": "r²SCAN", "starting_structure": "a calculated one from the Alexandria database"}, "values": {"mean_charges_e": {"Sc": 1.54, "Co": -0.46, "Pt": -1.69}, "mean_basin_volumes_Å3": {"Sc": 10.7, "Co": 14.5, "Pt": 23.0}}, "ground_state": {"method": "r²SCAN", "program": "our DFT code", "energy_above_hull_meV_per_atom": 18, "magnetic_order": "ferromagnetic"}, "run_times": {"this_property": ["Our DFT code, r²SCAN single point with Bader charges (12 atoms, 600 k-points, spin-polarised): 28 s on 16 vCPUs (AMD EPYC)."]}}